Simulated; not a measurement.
{"title": "Selective deposition: binding and first reactions of MoCl₅ [molybdenum pentachloride] on β-Si₃N₄(0001) with 6.0 OH and 6.0 NH per nm²", "notation": "A star marks what is bound to the surface.", "series": [{"series": "Selective deposition: MoCl₅ [molybdenum pentachloride] on each surface", "what_changes": "the surface"}, {"series": "Selective deposition: each precursor on β-Si₃N₄(0001) with 6.0 OH and 6.0 NH per nm²", "what_changes": "the precursor"}], "method": {"slab": "The slab was cut from the bulk crystal, with five atomic planes. Its lowest layers are held at the bulk's places, and their cut bonds are capped with H. Its top was annealed with the learned potential PET-MAD-S 1.6, and r²SCAN+rVV10 then chose among several forms. For this record DFT relaxed all but the 60 held atoms of the slab's 150 (Si₄₅N₆₀H₃₆O₉), in a periodic cell of 13.16 by 13.16 Å at 120° (1.50 nm²) that is 27.5 Å high.", "dft": "Plane-wave PAW DFT, with a cutoff of 540 eV (around which the plane waves fade out), the Γ point alone, Gaussian smearing of 0.01 eV and a dipole correction. Each gas is one molecule in a box, at the same cutoff. Structures were converged on r²SCAN+rVV10's own forces, to 0.03 eV/Å unless a doubt says otherwise, by our optimiser, in which a learned potential only chooses the next point. Each energy is then a single point with a search for lower electronic states, magnetic ones included. The values in HSE06-D3(BJ), optB88-vdW and rev-vdW-DF2 are such single points on r²SCAN+rVV10's structures, and not those methods' own minima or saddles. ωB97M-V was run only where r²SCAN+rVV10 gives the slab a gap of over 1.2 eV in all the states concerned.", "search_for_poses": "Poses of the whole molecule were proposed by the learned potential PET-MAD-S 1.6.0 and another learned potential, from 208 starts and by brief heating. DFT relaxed 7 of the lowest. The bound state is the lowest that stayed whole, of those and of the reactions' own starts, and a lower one may exist.", "search_for_reactions": "The sorts of reaction were chosen by rule, from the molecule's groups and the face's sites. Each was searched with the potential PET-MAD (PET-MAD-S 1.6, learned from r²SCAN without spin), with D3(BJ) added, from many docked starts at a few sites of each kind and from the lowest poses, by climbing from half-made bonds and by driving them. A second search with a learned potential proposed further paths. DFT followed the likeliest paths of the likeliest sorts, going by their tops and by how firmly their products are held. A product is its own path's, where one was joined, and a lower one may lie at another site. No barrier was searched for between the gas, the bound state and a path's own start. A lower path, or another reaction altogether, may exist.", "warnings": "The optimiser's points go through the program's interface for dynamics, which can warn of a trajectory's energy whenever the search jumps to an unrelated structure. A real change of electronic state at a given structure shows against its single point, and is then listed as a doubt.", "states": "All of these are r²SCAN+rVV10's, unless a key names another method. An atom's number is its place in the cell, and a bonded neighbour is any atom within about 1.3 times the sum of the covalent radii, which at a saddle can be a mere contact. An imaginary wavenumber is from DFT's curvature along a direction that the optimiser's model gave, so its size is a lower limit. Atoms' moments are Hirshfeld's. A slab's gap and edges are those of the whole thin slab at its k-points, surface states and underside included, so they aren't the material's own. Where a molecule has no bound empty level, its LUMO is a state of its box. The dipole is the whole cell's, and is positive where its positive end is on top. Lists of vibrations hold the other atoms still, and so can give a smaller imaginary one. Positions are those of the molecule and the atoms that hold it, with the vacuum along +z."}, "known_errors": ["This method's transition states missed our check against measurements: r²SCAN+rVV10 put 18 of 19, mostly of small molecules on silicon and metals, lower against the gas than experiments do, and was off by 0.38 eV on average (76% of their mean size, or 3.7 decades in a rate at 250 °C), and rev-vdW-DF2 by 0.30 eV (59%). A second check judged r²SCAN+rVV10's mean errors by pass marks that we fixed beforehand. Its measurements are mostly of small molecules, and its desorptions mostly of weakly bound ones, near 200 K. The 55 free-energy barriers to desorption from metals were 22% off, mostly too high, which passes, but is no better than guessing one value for all (rev-vdW-DF2 was 30% off, mostly too low, and misses). Without Au and Ag r²SCAN+rVV10's error is 32%, which would miss. The 31 on bare oxides and graphite were 18% off, which passes (rev-vdW-DF2 was 29% off, and misses). The 20 prefactors of desorption were 1.5 decades off, mostly too high, which only just passes, but is no better than guessing one value for all. The 16 free-energy barriers to a first reaction on metals were 26% off, mostly too low, which misses (rev-vdW-DF2 was 26% off, mostly too low, and misses). The 14 free-energy barriers to a layer's decomposition on metals were 51% off, mostly too high, which misses, and is no better than guessing one value for all (rev-vdW-DF2 was 50% off, and misses). The worst was four times too high, in a perfect layer that left its fragments no free site, and 3 more layers gave no value. The 10 chances that a precursor reacts at a collision were 4.2 decades off, too high in 8, which misses, and is no better than guessing one value for all (rev-vdW-DF2 was 4.0 decades off, too high in 8, and misses). About half of those references are our estimates from the dose that saturates a face, whereas the calculation is for its best site. The 12 chances that H₂ or CH₄ reacts at a collision with a metal were 1.6 decades off, too high in 12, which passes (rev-vdW-DF2 was 1.0 decades off, too high in 10, and passes). The 43 full layers' densities were 27% off, which misses. On metals the outcome was right for 42 of 43 molecules that react on heating, and 18 of 27 that leave whole, which misses. Another 5 of its slowest cases hadn't ended. No rate was checked for a precursor of Mo, Ru or Hf, on a native oxide, or for any precursor on a layer.", "In r²SCAN+rVV10, 39 bound states moved by 0.02 eV on average (1% of the binding), and by 0.2 eV at most. The tops of 34 fastest reactions moved by 0.11 eV (11% of the barrier): four were lower by 0.1 to 0.5 eV, and three were higher, the worst by 0.8 and 1.2 eV. Once a slower reaction's top fell by 0.5 eV, which made it the fastest. Both searches share their potentials and their rules for sites, so they can miss the same path.", "Outside the rates, energies are electronic ones, extrapolated to no smearing, with no zero-point, thermal or entropy terms and no spin–orbit coupling. They hold for this slab and coverage, and the slab's size wasn't varied for this case.", "The face is one ideal slab, without steps, defects or impurities other than any that its description names, and it carries one such molecule in each cell.", "These are calculated steps on ideal slabs, and no forecast of whether or where a film grows, even where the methods agree. A rule that we built on such steps called 22 of 50 published cases of selective deposition rightly (44%), where always saying “no selectivity” gets 25.", "The hydroxylated Si₃N₄ slab isn't in its lowest form. The values here count from the slab as it was prepared, unless they say otherwise."], "doubts": ["Some of these results are doubtful; see the notes after them."], "binding": {"value": {"quantity": "adsorption energy, which is negative where it binds. With its sign turned it's the barrier to desorption, if none lies in the way of adsorption", "eV": {"r²SCAN+rVV10": -1.74, "HSE06-D3(BJ)": -1.89, "optB88-vdW": -1.75, "rev-vdW-DF2": -1.49}, "agreement": "The slab's 4 methods with dispersion agree on the sign, and span 0.40 eV, or 23% of r²SCAN+rVV10's value."}, "held_by": "1 bond between its Mo and the face's O and 5 hydrogen bonds between its Cl and the face's H", "shortest_distances_Å": {"its Mo to the face's O": 1.87, "its Cl to the face's H": 2.06}, "its_most_stretched_bond": "Mo–Cl, by 9%", "states": {"the surface alone": {"bonded_neighbours_Å": {"O146": "H149 0.97, Si92 1.63", "H149": "O146 0.97"}, "bader_charges_e": {"O146": -1.46, "H149": 0.61}, "gap_eV": {"r²SCAN+rVV10": 4.69, "HSE06-D3(BJ)": 5.07}, "band_edges_from_the_vacuum_eV": {"r²SCAN+rVV10": {"highest_filled": -6.61, "lowest_empty": -1.92}, "HSE06-D3(BJ)": {"highest_filled": -7.25, "lowest_empty": -2.17}}, "dipole_e_Å": -1.2}, "the free molecule": {"bonded_neighbours_Å": {"Mo151": "Cl156 2.22, Cl155 2.24, Cl152 2.24, Cl154 2.31, Cl153 2.31", "Cl152": "Mo151 2.24"}, "bader_charges_e": {"Mo151": 2.08, "Cl152": -0.39}, "moments_muB": {"molecule": 1.0, "Mo151": 0.79}, "homo_lumo_gap_eV": {"r²SCAN+rVV10": 0.49, "HSE06-D3(BJ)": 1.66}}, "the bound molecule": {"bonded_neighbours_Å": {"O146": "Si92 1.66, Mo151 1.87", "H149": "O133 0.97", "Mo151": "O146 1.87, Cl154 2.27, Cl153 2.28, Cl155 2.38, Cl156 2.41, Cl152 2.44", "Cl152": "Mo151 2.44"}, "bader_charges_e": {"O146": -1.32, "H149": 0.63, "Mo151": 2.27, "Cl152": -0.61, "sum over the atoms from the gas": -0.36}, "moments_muB": {"cell": 1.0, "Mo151": 0.82}, "gap_eV": {"r²SCAN+rVV10": 0.92, "HSE06-D3(BJ)": 2.04}, "dipole_e_Å": -1.51}}, "vibrations": {"method": "r²SCAN+rVV10, harmonic, with imaginary wavenumbers written as negative", "moving_atoms": "H4Cl5MoNO2", "zero_point_energy_less_the_reactants_eV": 0.03, "wavenumbers_per_cm": [3519, 3442, 3223, 3006, 1626, 1223, 1106, 922, 915, 837, 790, 717, 658, 549, 510, 483, 426, 389, 379, 372, 340, 310, 298, 279, 264, 239, 207, 189, 177, 161, 150, 131, 124, 105, 75, 65, 62, 38, 32]}, "positions_Å": "Si92 1.17 12.75 13.00; O133 -4.81 12.68 14.31; O146 0.23 12.67 14.36; H149 -4.04 12.80 14.89; Mo151 0.11 12.69 16.22; Cl152 -2.29 12.40 15.91; Cl153 2.37 12.84 16.51; Cl154 -0.33 12.83 18.45; Cl155 0.23 10.31 16.31; Cl156 -0.02 15.09 16.10"}, "reactions": [{"sort": "exchange of its Cl with the face's O–H", "equation": "O–H* + MoCl₅ → O–MoCl₄* + HCl", "outcome": "All the structures that it had calculated, on any proposed path, were then linked to their near neighbours. The top that is given is the highest structure on the lowest such chain from the whole molecule to a product of this sort, perhaps at another site. That product is the one given on the surface. The products apart are the first search's, at the same site. Any doubts or notes on a saddle or a path are the first search's.", "doubts": ["Its top is the highest structure on the lowest way through all that DFT's search calculated, and may be no true saddle."], "values": [{"quantity": "barrier, from the bound molecule to the approximate top", "eV": {"r²SCAN+rVV10": 1.44, "HSE06-D3(BJ)": 1.41, "optB88-vdW": 1.37, "rev-vdW-DF2": 1.31}, "agreement": "The slab's 4 methods with dispersion span 0.13 eV, or 9% of r²SCAN+rVV10's value."}, {"quantity": "energy of the approximate top, from the reactants apart", "eV": {"r²SCAN+rVV10": -0.3, "HSE06-D3(BJ)": -0.48, "optB88-vdW": -0.38, "rev-vdW-DF2": -0.18}, "agreement": "The slab's 4 methods with dispersion agree on the sign, and span 0.30 eV, or 100% of r²SCAN+rVV10's value."}, {"quantity": "reaction energy with all the products on the surface, from the reactants apart", "eV": {"r²SCAN+rVV10": -0.79, "HSE06-D3(BJ)": -1.04, "optB88-vdW": -0.89, "rev-vdW-DF2": -0.62}, "agreement": "The slab's 4 methods with dispersion agree on the sign, and span 0.42 eV, or 53% of r²SCAN+rVV10's value."}, {"quantity": "reaction energy with the by-product in the gas, from the reactants apart", "eV": {"r²SCAN+rVV10": -0.41, "HSE06-D3(BJ)": -0.63, "optB88-vdW": -0.49, "rev-vdW-DF2": -0.28}, "agreement": "The slab's 4 methods with dispersion agree on the sign, and span 0.35 eV, or 85% of r²SCAN+rVV10's value."}, {"quantity": "desorption energy of the by-product, which includes the surface's relaxation afterwards, with no barrier searched for", "eV": {"r²SCAN+rVV10": 0.38, "HSE06-D3(BJ)": 0.4, "optB88-vdW": 0.4, "rev-vdW-DF2": 0.35}, "agreement": "The slab's 4 methods with dispersion agree on the sign, and span 0.05 eV, or 13% of r²SCAN+rVV10's value."}], "states": [{"state": "the approximate top", "lengths_Å": {"H144–Cl153": 1.48, "Mo151–O141": 1.82, "O141–H144": 3.96, "Mo151–O135": 4.58, "Mo151–Cl153": 4.16}, "bonded_neighbours_Å": {"O135": "H138 0.97, Si87 1.62", "O141": "Si90 1.67, Mo151 1.82", "H144": "Cl153 1.48", "Mo151": "O141 1.82, Cl152 2.22, Cl154 2.23, Cl156 2.30, Cl155 2.38", "Cl153": "H144 1.48"}, "bader_charges_e": {"O135": -1.46, "O141": -1.28, "H144": 0.53, "Mo151": 2.22, "Cl153": -0.6}, "moments_muB": {"cell": 1.0, "Mo151": 0.77}, "gap_eV": {"r²SCAN+rVV10": 0.83, "HSE06-D3(BJ)": 1.96}, "dipole_e_Å": -1.44}, {"state": "the surface after the step", "is": "a minimum", "lengths_Å": {"Mo151–O134": 1.77}, "bonded_neighbours_Å": {"O134": "Si86 1.71, Mo151 1.77", "Mo151": "O134 1.77, Cl156 2.24, Cl153 2.25, Cl152 2.35, Cl155 2.35"}, "bader_charges_e": {"O134": -1.2, "Mo151": 2.22}, "moments_muB": {"cell": 1.0, "Mo151": 0.8}, "gap_eV": {"r²SCAN+rVV10": 0.43, "HSE06-D3(BJ)": 1.32}, "band_edges_from_the_vacuum_eV": {"r²SCAN+rVV10": {"highest_filled": -6.23, "lowest_empty": -5.8}, "HSE06-D3(BJ)": {"highest_filled": -6.82, "lowest_empty": -5.5}}, "dipole_e_Å": -0.9}, {"state": "the products together on the surface", "bonded_neighbours_Å": {"O135": "H138 0.97, Si87 1.62", "O141": "Si90 1.70, Mo151 1.78", "H144": "Cl153 1.30", "Mo151": "O141 1.78, Cl154 2.24, Cl152 2.27, Cl156 2.32, Cl155 2.34", "Cl153": "H144 1.30"}, "bader_charges_e": {"O135": -1.46, "O141": -1.22, "H144": 0.33, "Mo151": 2.22, "Cl153": -0.33}, "moments_muB": {"cell": 1.0, "Mo151": 0.78}, "gap_eV": {"r²SCAN+rVV10": 0.76, "HSE06-D3(BJ)": 1.68}, "dipole_e_Å": -1.09}], "vibrations_at_its_top": {"method": "r²SCAN+rVV10, harmonic, with imaginary wavenumbers written as negative", "moving_atoms": "H4Cl5MoNO2", "zero_point_energy_less_the_reactants_eV": -0.22, "wavenumbers_per_cm": [3289, 3269, 1623, 1581, 1232, 1109, 1094, 949, 921, 897, 876, 783, 716, 622, 559, 468, 450, 438, 405, 369, 345, 309, 309, 294, 191, 187, 179, 162, 148, 119, 97, 94, 78, 69, 56, 49, 26, 14, -903]}, "positions_Å": {"the approximate top": "Si87 8.13 6.00 13.03; Si90 10.46 7.79 12.98; N104 15.36 6.59 13.02; O135 8.59 5.18 14.35; H137 15.11 7.60 13.65; H138 8.39 4.24 14.30; O141 11.00 8.56 14.36; H144 14.84 8.18 15.29; Mo151 10.77 8.78 16.15; Cl152 12.30 9.22 17.71; Cl153 14.60 7.15 16.33; Cl154 8.70 8.88 16.97; Cl155 10.70 11.11 15.69; Cl156 10.88 6.51 16.52", "the surface after the step": "Si87 8.12 6.02 13.01; Si90 10.46 7.82 13.01; O134 15.17 9.02 14.34; O135 8.62 5.20 14.34; H138 8.41 4.26 14.28; O141 10.81 8.73 14.32; H144 11.71 8.68 14.67; Mo151 15.23 8.84 16.10; Cl152 13.16 7.74 16.23; Cl153 14.35 10.42 17.45; Cl155 17.29 9.95 16.33; Cl156 16.22 6.95 16.80"}}], "other_sorts_that_were_searched": [{"sort": "exchange of its Cl with the face's N–H", "equation": "N–H* + MoCl₅ → N–MoCl₄* + HCl", "outcome": "The potential ranked it behind those above, so DFT didn't follow it."}], "rates": {"about": "Rates are by transition-state theory, from each named method's energies on r²SCAN+rVV10's structures, with a value for each temperature. The spread is the range of the methods' logarithms. rev-vdW-DF2 and optB88-vdW are close kin, so their agreement shows little. Gases are ideal, with their translation, rigid rotation, symmetry number and spin. Calculated vibrations are r²SCAN+rVV10's harmonic ones, of the whole molecule and of the surface's light atoms that it engages. A small imaginary one counts as real, and any under 50 cm⁻¹ is raised to that. Every site is taken to cover 0.2 nm², to match the calculated one, to ignore its neighbours and to trap each molecule that strikes it while it's empty. Desorption follows from that by detailed balance. “At once” marks a constant over kT/h, about 10¹³ s⁻¹, where this theory fails and no spread is given. A reaction's rate is how fast an unreacted site is converted for good, if that were its only reaction. A product can fall back until its by-product leaves, or until a further step uses it up, which is assumed to take a second. Only the time that a site spends unreacted is counted, so a rate can exceed that step's. The rate includes the wait for a molecule, so it can't exceed the collisions, and methods that all reach that limit may still differ on the barrier. Tunnelling, other conformers and a weakly bound molecule's free gliding are left out, so the spread isn't the whole error. These are single steps on an ideal face, and not rates of growth.", "celsius": [150, 250, 350, 450], "gas_pressure_Pa": 10, "log10_collisions_with_a_site_per_second": [4.2, 4.1, 4.1, 4.1], "the_whole_molecule": {"vibrations": "calculated", "entropy_of_adsorption_J_per_mol_K_at_250_C_and_1_bar": -197, "desorption": {"log10_prefactor_per_second_at_250_C": 18.2, "arrhenius_activation_energy_eV_at_250_C": {"r²SCAN+rVV10": 1.65, "rev-vdW-DF2": 1.39, "optB88-vdW": 1.66, "HSE06-D3(BJ)": 1.79}, "log10_rate_constant_per_second": {"r²SCAN+rVV10": [-1.4, 2.3, 4.9, 6.7], "rev-vdW-DF2": [1.6, 4.8, 6.9, 8.5], "optB88-vdW": [-1.5, 2.3, 4.8, 6.6], "HSE06-D3(BJ)": [-3.1, 1.0, 3.7, 5.7], "spread": [4.7, 3.8, 3.2, 2.8]}}, "log10_share_of_sites_taken_if_it_did_not_react": {"r²SCAN+rVV10": [0.0, 0.0, -0.8, -2.6], "rev-vdW-DF2": [0.0, -0.7, -2.8, -4.4], "optB88-vdW": [0.0, 0.0, -0.8, -2.6], "HSE06-D3(BJ)": [0.0, 0.0, -0.2, -1.6], "spread": [0.0, 0.7, 2.6, 2.8]}}, "reactions": [{"equation": "O–H* + MoCl₅ → O–MoCl₄* + HCl", "note": "An approximate top stands in for its transition state, so its rate is rough.", "vibrations": "calculated", "over_its_transition_state_from_the_bound_molecule": {"log10_prefactor_per_second_at_250_C": 13.6, "arrhenius_activation_energy_eV_at_250_C": {"r²SCAN+rVV10": 1.22, "rev-vdW-DF2": 1.09, "optB88-vdW": 1.15, "HSE06-D3(BJ)": 1.19}, "log10_rate_constant_per_second": {"r²SCAN+rVV10": [-0.9, 1.8, 3.7, 5.1], "rev-vdW-DF2": [0.6, 3.1, 4.8, 6.0], "optB88-vdW": [-0.1, 2.5, 4.3, 5.6], "HSE06-D3(BJ)": [-0.6, 2.1, 4.0, 5.3], "spread": [1.5, 1.3, 1.1, 0.9]}}, "log10_reverse_rate_constant_per_second": {"r²SCAN+rVV10": [7.4, 8.1, 8.6, 9.0], "rev-vdW-DF2": [7.9, 8.5, 9.0, 9.3], "optB88-vdW": [7.2, 8.0, 8.5, 8.9], "HSE06-D3(BJ)": [6.5, 7.4, 8.0, 8.5], "spread": [1.4, 1.1, 1.0, 0.8]}, "desorption_of_its_by_product": {"log10_prefactor_per_second_at_250_C": 14.4, "arrhenius_activation_energy_eV_at_250_C": {"r²SCAN+rVV10": 0.3, "rev-vdW-DF2": 0.26, "optB88-vdW": 0.31, "HSE06-D3(BJ)": 0.32}, "log10_rate_constant_per_second": {"r²SCAN+rVV10": [10.9, 11.6, 12.0, 12.3], "rev-vdW-DF2": [11.3, 11.9, 12.3, 12.6], "optB88-vdW": [10.7, 11.4, 11.9, 12.2], "HSE06-D3(BJ)": [10.6, 11.4, 11.8, 12.2], "spread": [0.7, 0.5, 0.5, 0.4]}}, "log10_chance_that_a_colliding_molecule_reacts_before_it_leaves": {"r²SCAN+rVV10": [-0.1, -0.6, -1.2, -1.6], "rev-vdW-DF2": [-1.0, -1.7, -2.2, -2.5], "optB88-vdW": [0.0, -0.2, -0.7, -1.1], "HSE06-D3(BJ)": [0.0, 0.0, -0.2, -0.5], "spread": [1.0, 1.7, 2.0, 2.0]}, "log10_rate_per_site_per_second": {"r²SCAN+rVV10": [-0.9, 1.8, 2.9, 2.5], "rev-vdW-DF2": [0.6, 2.3, 1.9, 1.6], "optB88-vdW": [-0.1, 2.5, 3.4, 3.0], "HSE06-D3(BJ)": [-0.6, 2.1, 3.6, 3.5], "spread": [1.5, 0.7, 1.7, 1.9]}}]}, "notes_on_the_results": {"doubts": ["The crystal's own narrow channels run straight through the slab, to its held back. Its lowest empty level lies at its back.", "2 of the face's protons moved to, or well towards, another atom under the bound molecule. The binding includes that, and no barrier to it was searched for."]}, "run_times": ["placing of the adsorbate's starts, by geometry alone: 4 s on 4 vCPUs (AMD EPYC).", "relaxations with a learned potential, and not DFT, 2 runs (156 atoms): 2 to 41 s each on one shared H100.", "anneals by molecular dynamics, and relaxations with a learned potential, and not DFT, 2 runs (154 to 156 atoms): 38 to 44 s each on one shared H100.", "search for poses with the learned potential PET-MAD-S 1.6.0 and D3 (156 atoms): 2,066 s on 16 vCPUs (AMD EPYC).", "r²SCAN+rVV10 relaxation, with the learned potential PET-MAD choosing the steps, 16 runs (150 to 156 atoms): 41 to 1,204 s each on 16 vCPUs (AMD EPYC, Intel Xeon).", "r²SCAN+rVV10 single point, with a search for lower electronic states, 13 runs (150 to 156 atoms): 51 to 267 s each on 16 vCPUs (AMD EPYC, Intel Xeon).", "r²SCAN+rVV10 relaxation of a molecule in the DFT code, with the learned potential PET-MAD choosing the steps, 2 runs (2 to 6 atoms): 19 to 104 s each on 8 vCPUs (AMD EPYC).", "r²SCAN+rVV10 single point of a molecule in the DFT code, with a search for lower electronic states, 2 runs (2 to 6 atoms): 19 to 59 s each on 8 vCPUs (AMD EPYC).", "search for the step's paths with the learned potential PET-MAD and D3(BJ), 2 runs (156 atoms): 5,713 to 6,710 s each on 16 vCPUs (AMD EPYC).", "first guesses at the step's saddles with the learned potential PET-MAD and D3(BJ), 2 runs (156 atoms): 419 to 516 s each on 16 vCPUs (AMD EPYC, Intel Xeon).", "searches for saddles and their ends with a learned potential, and not DFT, 6 runs (156 atoms): 27 to 465 s each on one shared H100.", "turning groups about their bonds, with no energies, 2 runs: 2 to 3 s each on 4 vCPUs (AMD EPYC).", "checks of the proposed structures with the learned potential PET-MAD and D3(BJ), 2 runs (156 atoms): 253 to 317 s each on 8 vCPUs (AMD EPYC).", "r²SCAN+rVV10 search for saddles and their ends in the DFT code, with the learned potential PET-MAD choosing the steps (156 atoms): 26,773 s on 16 vCPUs (Intel Xeon).", "search for the lowest product with the learned potential PET-MAD and D3(BJ) (156 atoms): 1,265 s on 16 vCPUs (AMD EPYC).", "r²SCAN+rVV10 search near a path's top in the DFT code, with the learned potential PET-MAD choosing the steps (156 atoms): 1,599 s on 16 vCPUs (AMD EPYC).", "rev-vdW-DF2 single point, with a search for lower electronic states, 7 runs (150 to 156 atoms): 35 to 143 s each on 16 vCPUs (AMD EPYC, Intel Xeon).", "optB88-vdW single point, with a search for lower electronic states, 7 runs (150 to 156 atoms): 47 to 197 s each on 16 vCPUs (AMD EPYC).", "HSE06-D3(BJ) single point, with a search for lower electronic states, 4 runs (150 to 156 atoms): 21 to 27 s each on one H200.", "rev-vdW-DF2 single point of a molecule in the DFT code, with a search for lower electronic states, 2 runs (2 to 6 atoms): 18 to 35 s each on 8 vCPUs (AMD EPYC).", "optB88-vdW single point of a molecule in the DFT code, with a search for lower electronic states, 2 runs (2 to 6 atoms): 14 to 36 s each on 8 vCPUs (AMD EPYC).", "HSE06-D3(BJ) single point of a molecule in the DFT code, with a search for lower electronic states (6 atoms): 16 s on one H200.", "HSE06-D3(BJ) single point of a molecule in the DFT code, with a search for lower electronic states (2 atoms): 15 s on 8 vCPUs (AMD EPYC).", "r²SCAN+rVV10 force constants by finite differences in the DFT code, 12 runs (150 to 156 atoms): 123 to 2,060 s each on 16 vCPUs (AMD EPYC).", "r²SCAN+rVV10 force constants by finite differences in the DFT code, 2 runs (2 to 6 atoms): 45 to 446 s each on 8 vCPUs (AMD EPYC, Intel Xeon).", "HSE06-D3(BJ) single point, with a search for lower electronic states, 3 runs (156 atoms): 293 to 365 s each on 16 vCPUs (AMD EPYC).", "r²SCAN+rVV10 relaxation, with the learned potential PET-MAD choosing the steps (156 atoms): 230 s on 32 vCPUs (AMD EPYC).", "r²SCAN+rVV10 single point, with a search for lower electronic states (156 atoms): 129 s on 32 vCPUs (Intel Xeon)."]}